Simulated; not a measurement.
{"formula": "Bi3Al5O12", "space_group": "Ia-3d", "property": "point defect", "of": {"defect": "F on O's site"}, "method": {"name": "r²SCAN supercell at one k-point, searched from several starting structures in PBEsol, corrected for its size, and set against HSE06's band edges", "program": "VASP 6.6.1, with our DFT code for the band edges and the permittivity, and pydefect 0.10.1 for the correction"}, "notes": ["Only the nearest neighbours are listed, so longer bonds may be left out. In such a compound of Bi, HSE06's gap may be too wide as well as too narrow, and the levels' depths err with it. The edges' error also passes into the formation energies of charged states, and of those with a shallow or localised carrier.", "The remaining notes are on the crystal's structure and ground state.", "With spin–orbit coupling a gap in r²SCAN is usually too narrow, so it needn't be nearer the real one than the gap without."], "caution": "Some of these results are doubtful; see the notes after them.", "structure": {"cell": {"a": 12.269}, "sites": [["Bi", "24c", 0.125, 0, 0.25], ["Al", "16a", 0, 0, 0], ["Al", "24d", 0.375, 0, 0.25], ["O", "96h", 0.0343, 0.0464, 0.6468]], "relaxed_in": "r²SCAN", "starting_structure": "a calculated one from the Alexandria database"}, "values": {"host_band_gap_eV": 4.36, "stable_charges": [1, 0], "further_charges_may_be_stable": true, "transition_levels": [{"charges": "+1/0", "above_valence_band_eV": null, "below_conduction_band_eV": null}], "formation_energy_with_fermi_level_at_valence_band_top_eV": {"+1": -1.27, "0": null}, "formation_energy_with_fermi_level_in_mid_gap_eV": 0.91, "growth_for_these_energies": {"favours_the_defect": "most", "chemical_potentials_from_elements_at_0_K_eV": {"F": -3.69, "O": -2.14}, "in_equilibrium_with": ["the phases into which the crystal would decompose, in its place", "elemental Bi", "solid Bi₂O₃ from the Materials Project", "solid BiOF from the Materials Project"]}, "unpaired_electrons": {"+1": 0, "0": 1}}, "ground_state": {"method": "r²SCAN", "program": "our DFT code", "energy_above_hull_meV_per_atom": 59, "magnetic_order": "none"}, "notes_on_the_results": {"notes": ["Charges from +1 to −3 were calculated, in a supercell of 80 atoms whose images lie 10.6 Å apart. There, at one mean-value k-point, away from Γ, VASP relaxed 19 defect structures with PBEsol, and then, with r²SCAN, the best at each charge that the defect held. A relaxation stops, often at its first step in the second functional, once it is predicted to gain under 4 meV more in the first or 8 meV in the second, and that gain is counted. One that runs out of steps may have up to 50 meV left. The size correction (after Kumagai and Oba) uses a static permittivity of 35.", "Aligned by the mean electrostatic potential, HSE06's valence-band top lies 0.57 eV below r²SCAN's, and its conduction-band bottom 0.14 eV above r²SCAN's, whose gap is 3.65 eV with the supercell's settings. These values leave out spin–orbit coupling, which narrows the ground state's gap by 0.53 eV. Unless it is said below, a deep level stays put while those edges move, so its depth changes by that edge's shift.", "At a charge of +1, it has 2 Al at 1.79 to 2.13 Å, where O had 2 Al at 1.78 to 1.93 Å and 1 Bi at 2.40 Å (of which 1 Bi is now 2.62 Å away). At a charge of −3, it has 2 Al at 1.80 to 1.96 Å, where O had 2 Al at 1.78 to 1.93 Å and 1 Bi at 2.40 Å (of which 1 Bi is now 2.66 Å away), and lies 0.7 Å off the site. At a charge of 0 the defect has the localised electron. 42% of its orbital is on one Bi, with 16% on another Bi nearby. The first Bi's 6 bonds to O, of 2.33 to 2.47 Å, change by between −0.03 and +0.34 Å. The Bi moves 0.26 Å relative to those neighbours.", "These energies put the crystal 59 meV per atom above its competing phases of other formulas, so it is taken as level with them, which narrows the chemical potentials' range or fixes them.", "The following capture's numbers are only for information, and aren't settled, since the energy of one of its two charges isn't. At a charge of 0 the defect can capture a hole from the valence-band top, which frees 3.42 eV. The atoms then move, by 5.0 amu^½ Å in mass-weighted distance, and give 1.30 eV to phonons, so the emission peaks at 2.12 eV. Of that relaxation, 0.38 eV is the correction for the cell's size, mostly for the ions' polarisation beyond it. The motion and its forces are only those within the cell. By the forces that set off that motion, the phonons' mean energy is 45 meV, and so the Huang–Rhys factor is 29. That makes the band 0.57 eV wide at half its height in the cold, and 0.68 eV at 300 K. The two states' parabolas cross 0.87 eV up, which is the classical barrier to capture without light. Any error in HSE06's gap passes into these energies.", "At a charge of 0 the electron is loosely trapped. In our tests such ones came out up to 1.1 eV deeper than in HSE06, so that charge's energy and levels aren't settled. A charge more negative than −1 would be unusual for this defect, and isn't counted. Its last electrons may be trapped on the host's atoms beside it. Whether a charge more negative than 0 is stable isn't known, since that turns on an energy that this method can't give.", "These numbers aren't settled, and are only for information. With the Fermi level at the valence-band top, the formation energy came out at 2.15 eV at a charge of 0, 5.89 eV at −1, 9.79 eV at −2 and 13.35 eV at −3. A localised carrier's energy is from an orbital of the distorted cell without it, and moves with its band edge from r²SCAN to HSE06. Counted from the valence-band top, the runs put the level (+1/0) at 3.42 eV and the level (0/−3) at 3.73 eV.", "F₂ and O₂ are taken as no richer than at 1000 K and 1 bar, and all else is at 0 K. With the Fermi level less than 1.27 eV above the valence-band top its energy is below zero, so it would form until it had pushed the Fermi level back. No growth is in equilibrium with so unstable a crystal. Its own atoms' chemical potentials are on average 0.06 eV higher than those that are used, and one element's may be many times that, which would shift the formation energies, but not the levels.", "The remaining notes are on the crystal's structure and ground state.", "The ground state's band edges weren't searched for again with spin–orbit coupling, so its gap with that may be too wide.", "Without spin–orbit coupling, a wide gap in r²SCAN of an oxide of Bi is typically within about 10% of the measured edge of absorption."], "on_the_method": {"known_error": "Twenty donors' levels were 0.15 eV from measured ones on average, but the seven deeper than 0.1 eV were 0.4 off and the worst 1.4; formation energies were 0.5 eV off for Schottky and Frenkel pairs, nearly all in halides, and a like calculation of neutral oxygen vacancies was 0.8 eV off."}}, "run_times": {"this_property": ["Our DFT code, r²SCAN single point (80 atoms, 3×3×3 k-mesh): 10 s on 16 vCPUs (AMD EPYC).", "Our DFT code, HSE06 single point (80 atoms, 2×2×2 k-mesh): 2.2 min on 32 vCPUs (AMD EPYC).", "Our DFT code, r²SCAN single point with band energies (80 atoms, 3×3×3 k-mesh, bands at 4 k-points): 12 s on 16 vCPUs (AMD EPYC).", "Our DFT code, r²SCAN DFPT Γ-point phonons, permittivity and Born charges with their ground state (80 atoms, 3×3×3 k-mesh, further k-points of its own for the field's response): 4.6 min on 16 vCPUs (AMD EPYC).", "pydefect, finite-size charge corrections, 27 runs: 2 to 3 s each on 4 vCPUs, summing to 60 s.", "Its runs, timed or not, include those on the perfect crystal, and any on an element, but not those behind its hull of competing phases."]}}